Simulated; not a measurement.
{"formula": "NiIr2S4", "space_group": "Fd-3m", "property": "Mössbauer parameters", "of": {"nucleus": "193Ir"}, "method": {"name": "r²SCAN", "program": "dft", "known_error": "These runs use the DFT code's usual PAW data, as the ground state did."}, "notes": ["The hyperfine field rests on the calculated magnetic order, leaves out its orbital and dipolar parts, which can be as large, and isn't given as a value. It has hardly been tested at this nucleus, and may be several times off.", "Spin–orbit coupling is left out, which can move the gradients at and beside Ir. In our tests it moved some heavy elements' by next to nothing, and Bi's in Bi₂Se₃ by over half.", "The gradients are those of the magnetic state, whose order, uneven filling of the orbitals or slight distortion can give a site a gradient or an asymmetry that the structure's symmetry forbids.", "A range runs over a site's atoms, which the magnetic state makes differ.", "The remaining notes are on the crystal's structure and ground state.", "Without a U, r²SCAN can turn an insulating sulfide or selenide with moments into a metal, as r²SCAN did GaV₄S₈ in our tests, though most such metals had no gap in HSE06 either.", "r²SCAN can give a metal moments that are too large, or that the real one lacks, and can choose the wrong order."], "caution": "The crystal's structure or ground state is in some doubt; see the notes after the results.", "structure": {"origin_choice": 2, "cell": {"a": 9.769}, "sites": [["Ni", "8a", 0.125, 0.125, 0.125], ["Ir", "16d", 0.5, 0.5, 0.5], ["S", "32e", 0.2576, 0.2576, 0.2576]], "relaxed_in": "r²SCAN", "starting_structure": "a calculated one from the Open Quantum Materials Database"}, "values": {"sites": {"Ir": {"isomer_shift_mm_per_s": {"from": -0.45, "to": -0.4}, "quadrupole_splitting_mm_per_s": {"from": -1.22, "to": -0.98}, "Vzz_1e21_V_per_m2": {"from": -7.91, "to": -6.33}, "asymmetry": {"from": 0.0, "to": 0.13}, "contact_hyperfine_field_T": null}}}, "ground_state": {"method": "r²SCAN", "program": "dft", "energy_above_hull_meV_per_atom": 18, "magnetic_order": "antiferromagnetic"}, "notes_on_the_results": {"notes": ["The parameters are for atoms at rest. Velocities are for the γ ray of 73 keV. The splitting has the sign of eQVzz, for the ground level's tabulated quadrupole moment Q of +751 mb (Stone, IAEA, INDC(NDS)-0833, 2021).", "At Ir the calculation gives a contact hyperfine field of size 0.0 to 3.4 T.", "By Löwdin's projections in the DFT code, Ir's d orbitals hold 7.83 electrons, and dxy + dx²−y² − (dxz + dyz)/2 − dz² is −0.12, with z along the axis of Vzz. These counts move charge from anions to cations, so they compare only between sites with like neighbours, and to about 0.03 electron. A positive imbalance makes Vzz more positive, but uneven p orbitals, which aren't counted, often outweigh it.", "The isomer shift is against Ir metal, from the density at the nucleus by a straight line that is fitted to the measured shifts of 7 sites. So few sites make the known error itself unsure, and five of them are complex ions, which we calculated in salts of our own choice.", "The remaining notes are on the crystal's structure and ground state.", "In its magnetic order, a distortion strains the crystal by up to 0.4% and shifts atoms by up to 0.02 Å, which is averaged out in the structure that is given."]}, "run_times": {"this_property": ["r²SCAN single point with electric field gradients (28 atoms, 256 k-points, spin-polarised): 2.5 min on 16 vCPUs (Intel Xeon).", "r²SCAN single point with electric field gradients on a coarser k-mesh as a check (28 atoms, 108 k-points, spin-polarised): 4.0 min on 4 vCPUs (Intel Xeon).", "r²SCAN single point (28 atoms, 256 k-points, spin-polarised): 61 s on 16 vCPUs (AMD EPYC).", "Together these used 72 vCPU-minutes."]}}